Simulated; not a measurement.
{"formula": "Rb2CoVS4", "space_group": "Fddd", "property": "relaxed structure and formation energy", "method": {"name": "r²SCAN+rVV10", "program": "dft"}, "notes": ["A learned potential took the relaxation's first steps, and DFT finished it. No distortion of lower symmetry was looked for, except any that an order of spins or orbitals brings, so the crystal may be unstable against one.", "The hull is built from a list of measured and predicted phases of these elements, in the same method. Most of those were relaxed by a learned potential and then loosely by DFT, which in a few left the potential's cell as it was.", "In our tests the cohesive energies of 22 transition metals missed by 0.4 eV per atom on average, and a compound carries its elements' errors in proportion.", "Our list of phases has no other structure of this formula, so none was compared.", "Its gap is called direct or indirect in the zone of the magnetic cell, which is twice as large as the crystal's primitive cell and folds its bands.", "r²SCAN's large moments can open a gap in a chalcogenide or pnictide of Fe, Co or Ni that is really a metal, as FeSe is, though a real gap may also be over twice as wide.", "r²SCAN+rVV10 can choose the wrong magnetic order, or give one to a crystal that really has none."], "caution": "Some of these results are doubtful; see the notes after them.", "structure": {"origin_choice": 2, "cell": {"a": 5.403, "b": 13.149, "c": 23.336}, "sites": [["Rb", "16g", 0.125, 0.125, 0.4476], ["Co", "8a", 0.125, 0.125, 0.125], ["V", "8b", 0.125, 0.125, 0.625], ["S", "32h", 0.1165, 0.2804, 0.9276]], "relaxed_in": "r²SCAN+rVV10", "before_relaxation": {"source": "a calculated one from the Alexandria database", "space_group": "Fddd", "origin_choice": 2, "cell": {"a": 5.438, "b": 13.489, "c": 24.091}, "sites": [["Rb", "16g", 0.125, 0.125, 0.4485], ["Co", "8a", 0.125, 0.125, 0.125], ["V", "8b", 0.125, 0.125, 0.625], ["S", "32h", 0.1201, 0.2831, 0.926]]}}, "values": {"formation_energy_eV_per_atom": -1.216, "energy_above_hull_meV_per_atom": 0, "cohesive_energy_eV_per_atom": 4.2, "band_gap_eV": 0.77, "gap_is_direct": false, "least_direct_gap_eV": 0.78, "density_g_per_cm3": 3.28, "volume_Å3_per_atom": 25.9, "magnetic_order": "antiferromagnetic", "kind_of_order_is_decided_in_this_method": false, "net_moment_μB_per_formula_unit": 0.0, "dimensions_of_bonding": 3, "is_polar": false, "nearest_neighbours_Å": {"V–S": 2.18, "Co–S": 2.24, "Rb–S": 3.38}, "neighbours": {"Rb": "8 S at 3.38 to 3.56 Å", "Co": "4 S at 2.24 Å and 2 V at 2.70 Å [CoS₄ tetrahedron, angles 103 to 113°]", "V": "4 S at 2.18 Å and 2 Co at 2.70 Å [VS₄ tetrahedron]", "S": "1 V at 2.18 Å, 1 Co at 2.24 Å (V–S–Co 75°) and 4 Rb at 3.38 to 3.56 Å"}, "shortest_distances_of_other_pairs_Å": {"Rb–Co": 3.94, "Rb–V": 3.94}, "lowest_mixture_of_other_formulas": [{"formula": "Rb3VS4", "space_group": "Pnma", "share_of_atoms": 0.667, "formation_energy_eV_per_atom": -1.405, "structure_is_from": "the Materials Project"}, {"formula": "CoS", "space_group": "F-43m", "share_of_atoms": 0.222, "formation_energy_eV_per_atom": -0.494, "structure_is_from": "our own calculations"}, {"formula": "V3S4", "space_group": "C2/m", "share_of_atoms": 0.097, "formation_energy_eV_per_atom": -1.323, "structure_is_from": "the Materials Project"}, {"formula": "Co", "share_of_atoms": 0.014}], "energy_above_that_mixture_meV_per_atom": -41}, "notes_on_the_results": {"notes": ["Through its 4 S, Co shares edges with 2 V. Through its 4 S, V shares edges with 2 Co. That count leaves out Rb.", "The formation energy is relative to bcc Rb, ferromagnetic fcc Co (lower in r²SCAN+rVV10 than its usual form), bcc V and orthorhombic S₈.", "The relaxed crystal is itself among the listed phases, one from Alexandria.", "The magnetic order is undecided, since the lowest states are too close to rank with confidence.", "The gap depends on the order: in r²SCAN+rVV10 and on the same k-points, another state, with a net moment of 2.0 μB per formula unit, has a gap that is 0.09 eV narrower.", "In its magnetic order, a distortion strains the crystal by up to 0.7% and shifts atoms by up to 0.04 Å, which is averaged out in the structure that is given. Before that averaging, Co has 4 S (2 at 2.22 and 2 at 2.26 Å)."], "on_the_method": {"known_error": "On compounds with a large volume per atom in our tests, it missed measured formation enthalpies by 0.06 eV per atom and volumes by 1.7% on average. Its competing phases and elements may have used any of our builds. Put on one zero, their energies agreed within 0.13 meV per atom in nine of ten, but about one magnetic run in fifty ended in another state."}}, "run_times": {"relaxation_and_ground_state": ["The learned potential PET-OMat, first guess at the structure, which DFT may not use (16 atoms): 8 s on 4 vCPUs (Intel Xeon).", "r²SCAN+rVV10 single point (16 atoms, 20 k-points, spin-polarised): 2.9 min on 4 vCPUs (Intel Xeon).", "r²SCAN+rVV10 single point (16 atoms, 48 k-points, spin-polarised, light settings): 24 s on 16 vCPUs (Intel Xeon).", "r²SCAN+rVV10 relaxation, 5 runs (spin-polarised): from 30 s (16 atoms, 48 k-points, 6 steps) to 2.8 min (32 atoms, 80 k-points, 14 steps) on 16 vCPUs, summing to 7.4 min.", "r²SCAN+rVV10 single point, 18 runs (spin-polarised): from 7 s (16 atoms, 48 k-points, light settings) to 3.5 min (32 atoms, 36 k-points, light settings) on 16 vCPUs, summing to 17 min.", "r²SCAN+rVV10 single point (16 atoms, 48 k-points, light settings): 25 s on 4 vCPUs (Intel Xeon).", "r²SCAN+rVV10 single point with band energies, 2 runs (32 atoms, 80 k-points, spin-polarised): 2.7 min (bands at 40 k-points) and 3.3 min (bands at 76 k-points) on 16 vCPUs (Intel Xeon).", "Together these used 8.5 vCPU-hours."]}}